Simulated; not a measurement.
{"film": "amorphous In–Ga–Zn oxide (In:Ga:Zn = 5:1:6)", "defect": "an oxygen vacancy", "method": "Plane-wave PAW DFT in VASP 6.6.1, with the potentials In_d, Ga_d_GW, Zn, O and H, at 450 eV, in a periodic amorphous cell of about 72 metal atoms, made self-consistent at the one k-point (¼, ¼, ¼). Each run begins with a rough one in PBEsol, which in a charged cell gives a BRMIX warning, as it starts from neutral atoms. Every run is a single point at a structure that r²SCAN relaxed in our DFT code, in a cell that a learned potential had quenched. A defect's structure is a minimum from a search about one site. It needn't be the lowest there, nor its charge the stable one. The cell has one defect for about 100 O, and a uniform background cancels any charge. Its O are matched to the perfect film's by the least movement, which also names any vacant site, and a distance from the defect is from the nearest of that site and its H. r²SCAN and LAK are meta-GGAs, and HSE06 is a screened hybrid. A shift is a core electron's binding energy, as XPS sees it, less its element's mean in the perfect cell. An initial-state shift has no hole, and is that of the depth of r²SCAN's 1s level, for the metals too. A shift with the hole comes from the cost in total energy of taking an electron from one atom's O 1s, In 3d, Ga 2p or Zn 2p shell and out of the cell, while the valence electrons relax, without spin, and the atoms and the other core electrons are held. That cost less the 1s level's depth is set against its mean over eight O, or two atoms of that metal, drawn at random from the perfect cell, and the difference is added to the initial-state shift. A defect's cell is aligned with the perfect one on the levels of the half of the atoms that lie furthest from the defect. The atoms described are any hydroxyl's O, the nearest metal to any H on metal and, where electrons are trapped, the nearby metal or pair of metals whose spheres gain most s electrons in r²SCAN. Beside an H, those must also match the metals that hold the electrons in our DFT code. If that leaves no O or no metal, the most changed one is added, which is that within 4 Å whose 1s level the defect moves most, up or down. In, Ga and Zn count as bonded to O within 2.65, 2.35 and 2.5 Å, and to H within 2.45, 2.2 and 2.25, and H to O within 1.3.", "film's_making": "The film is modelled by 7 cubic, periodic and stoichiometric cells of 162 atoms, with no surface and no hydrogen of their own. A learned potential cooled each from a melt, at 10 K/ps from 1,900 to 700 K, at no pressure. 1 more of this film's cells was dropped for beginning to crystallise. r²SCAN relaxed the cells to zero pressure, though a cube keeps a shear stress of about 1 GPa, and aged them: it put a vacancy (neutral, and +2) or a proton at each O, or a hydride beside each metal atom, relaxed, undid that and relaxed again, and kept any form that was over 0.04 eV lower with no O–O or metal–metal bond. A wider search can still find lower ones. A sputtered or ALD film isn't made so, and its structure may differ.", "known_errors": "An initial-state shift can have the wrong sign beside a defect: in our first 450 or so defects, r²SCAN's hole added 0.4 to 1.0 eV at a hydroxyl, and took 0.3 to 1.0 eV from a metal with trapped electrons, 0.2 ± 0.1 from a hydride's metal and 0.1 ± 0.2 from an O beside a vacancy. Beside a charged defect that was alone, with no free carriers, the shifts would be roughly 0.2 eV higher for each positive charge and lower for each negative one, which can be 100% of them, and that isn't added. The few drawn atoms leave the zero of the shifts with a hole unsure by about 0.04 eV, or 8% of a shift of 0.5 eV. In five defects' cells, a cutoff of 600 eV or four k-points moved r²SCAN's shifts by at most 0.01 eV, or 2% of their mean size. Between gases, such shifts were within about 5% of those of PySCF with all electrons, though each metal had only two or three gases. No larger cell was tried, and no second code has repeated a film.", "lab_check": "Against hydroxyls' measured O 1s shifts in eight crystalline hydroxides and oxyhydroxides, r²SCAN's were 14% (0.16 eV) off on average, mostly too small, which passes our bar of 25%. LAK's and HSE06's were 12% off. In amorphous InGaZnO₄, ZnGa₂O₄ and ZnAl₂O₄, seven separations of O 1s from a metal's line, less the same in that metal's own oxide, were 92% (0.23 eV) off in r²SCAN, which misses that bar, though the sources themselves scatter by 0.1 to 0.3 eV. The shifts of metal–metal bonds in GaSe and InSe had the right sign and were 33% too small, but are too few for a test. No shift at a vacancy or a hydride was checked.", "series": "XPS shifts: oxygen vacancies in amorphous In–Ga–Zn oxide (In:Ga:Zn = 5:1:6)", "cell": {"name": "cell 2, site 112", "atoms_with_no_defect": "In30 Ga6 Zn36 O90", "side_Å": 12.76, "film's_density_g/cm³": 6.14}, "charge": "0", "metals_about_the_vacant_site_in_the_perfect_film": "InZn3", "atoms_within_4_Å_of_the_defect_or_described_below,_by_their_numbers_in_this_cell,_xyz_in_Å": "the vacant site: 0.00 0.00 0.00; In 22: -0.69 -1.19 -0.60; Zn 63: 0.95 -0.24 1.55; Zn 58: 1.49 0.08 -1.15; O 87: 0.63 1.88 -1.25; Zn 64: -1.20 1.33 -1.85; O 160: -0.56 -0.83 2.65; O 81: -2.63 -1.32 0.11; O 72: -1.36 -0.56 -2.57; Zn 55: 1.02 2.78 0.47; O 75: 1.53 1.66 2.04; O 131: 0.44 -2.94 -1.02; O 76: 2.06 -1.77 1.81; O 119: -2.92 1.48 -0.78; O 150: 3.25 -0.60 -0.86; O 105: 1.62 -0.46 -3.04; O 122: -0.72 3.23 1.14; In 1: -2.72 -0.47 2.29; O 141: -2.11 1.55 2.68; Zn 36: -0.25 2.25 3.00; In 24: -2.69 2.60 0.93; Zn 71: -0.76 -2.78 2.62", "about_this_form": ["In r²SCAN this form's highest filled level lies 0.3 to 0.7 eV under the conduction edge. "], "atoms": [{"line": "O 1s of atom 87", "is": "the most changed O within 4 Å", "neighbours_(and_how_many_O_each_metal_has)": "Zn at 1.95 Å (4 O), Zn at 1.98 Å (4 O), Zn at 1.99 Å (3 O), Zn at 2.00 Å (4 O)", "from_the_defect_Å": 2.34, "in_the_perfect_film": "Zn at 1.90 Å (4 O), Zn at 1.96 Å (4 O), Zn at 1.98 Å (5 O), Zn at 2.03 Å (4 O)", "moved_from_there_Å": 0.24, "initial-state_shift_in_r²SCAN_eV": 0.47, "of_which_the_change_from_the_perfect_film_eV": 0.42, "shift_with_the_hole_eV": {"r²SCAN": 0.38, "LAK": 0.33, "HSE06": 0.36}}, {"line": "In 3d of atom 22", "is": "a metal with a share of the trapped electrons", "neighbours": "O at 2.08, 2.12 and 2.17 Å; nearest metal Zn at 2.58 Å", "from_the_defect_Å": 1.5, "in_the_perfect_film": "O at 2.03, 2.03, 2.04 and 2.10 Å; nearest metal Zn at 2.97 Å", "moved_from_there_Å": 0.54, "s_electrons_gained_in_r²SCAN": 0.12, "initial-state_shift_in_r²SCAN_eV": 0.37, "of_which_the_change_from_the_perfect_film_eV": 0.28, "shift_with_the_hole_eV": {"r²SCAN": -0.26, "LAK": -0.32, "HSE06": -0.29}}], "other_atoms_within_4_Å": {"columns": "the atom (and its neighbours), its distance from the defect in Å, its initial-state shift in r²SCAN, and the change in that from the perfect film, in eV", "rows": ["Zn 63 (3 O, was 4 O) 1.83 0.57 0.94", "Zn 58 (3 O, was 4 O) 1.88 0.85 0.84", "Zn 64 (4 O, was 5 O) 2.58 0.47 0.25", "O 160 (InZn3) 2.84 0.03 0.12", "O 81 (In3Zn) 2.95 0.03 0.01", "O 72 (In2Zn2) 2.96 0.00 -0.28", "Zn 55 (4 O) 3.00 0.12 0.12", "O 75 (InZn3) 3.04 0.55 0.12", "O 131 (In2Zn2) 3.14 0.13 -0.31", "O 76 (In2Zn) 3.26 -0.67 0.02", "O 119 (In2Zn2) 3.37 -0.04 0.09", "O 150 (In2Zn2) 3.41 -0.06 0.03", "O 105 (GaZn2) 3.47 -0.21 0.00", "O 122 (InZn3) 3.50 -0.08 0.06", "In 1 (6 O) 3.59 -0.41 -0.07", "O 141 (In2Zn2) 3.75 -0.01 0.03", "Zn 36 (5 O) 3.76 0.01 0.06", "In 24 (5 O) 3.86 0.08 0.05", "Zn 71 (4 O) 3.90 -0.03 -0.10"]}, "initial-state_shifts_in_r²SCAN_of_the_cell's_89_O": {"mean_change_from_the_perfect_film_of_the_12_within_4_Å_eV": 0.03, "greatest_eV": {"here": 0.75, "at_the_same_sites_in_the_perfect_film": 0.75}, "number_over_+0.8_eV": {"here": 0, "at_the_same_sites_in_the_perfect_film": 0}}, "mean_seconds_for_one_hole_on_16_vCPUs,_with_the_last_two_starting_from_r²SCAN's_orbitals": {"the start in PBEsol": 260, "r²SCAN": 441, "LAK": 519, "HSE06": 3079}, "run_times": ["r²SCAN ground state, with core levels and field gradients, in VASP, 2 runs (161 to 162 atoms): 456 to 599 s each on 16 vCPUs (AMD EPYC).", "single points with a core hole in r²SCAN, then LAK, then HSE06, in VASP, 2 runs (161 atoms): 4,045 to 4,556 s each on 16 vCPUs (AMD EPYC).", "LAK ground state, with core levels and field gradients, in VASP (161 atoms): 570 s on 16 vCPUs (Intel Xeon).", "HSE06 ground state, with core levels and field gradients, in VASP (161 atoms): 2,508 s on 16 vCPUs (Intel Xeon)."]}